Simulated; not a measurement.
{"material": "amorphous SiO₂/largely crystalline HfO₂ with an oxide layer of 75% Al and 25% Sc", "family": "dipole layers between amorphous silica and largely crystalline hafnia", "design": {"dopant": "Sc", "codopant": "Al", "share": 75}, "added_cations_1e14_per_cm2": {"Al": 5.44, "Sc": 1.81}, "method": "Learned potentials made this structure. NEP89 quenched the two films, and PET-MAD relaxed them, and then, with every mass set to 25 u, melted the middle of the stack at 5000 K, held it at 3200 K for 4.5 ps, cooled it to 1400 K in 9 ps and then to 100 K, and relaxed it. r²SCAN at 500 eV (PAW, Γ point, dipole correction) then relaxed it for up to 12 steps, towards 0.12 eV/Å. Atoms tagged 0 stayed where the potentials put them, and those tagged 2 moved as one body. The undoped stacks' and crystalline oxides' values were calculated beforehand in the DFT code, with the same PAW files. A threshold shift is the vacuum step of a blank, which is the same stack with a layer of HfO₂, less this stack's.", "check_against_measurements": "This method missed its check: for six elements, differences between mean shifts were 0.32 V off, where 0.25 was allowed and predicting no change gives 0.44. That supports a large change's direction, and not its size. The other quantities are unchecked. Measured with Al alone, in other stacks: +40 mV for each 10¹⁴/cm² (Suarez-Segovia et al., IEEE Electron Device Letters), and +0.12 V for 0.56 nm of its oxide (Zheng et al., IEEE Transactions on Electron Devices, 2022). Measured with Sc alone, in other stacks: −0.05 V for a whole film of its oxide, with fixed charge taken out (Adachi et al., ECS Transactions 11(4), 157, 2007).", "limits": "There is no silicon channel, gate metal or fixed charge, and the layer was put at the interface by hand. The potentials have no explicit long-range electrostatics. PET-MAD's energies favour large dipoles more than r²SCAN's do, so it probably exaggerates differences between layers. The slab's free faces can set its gap. The melt's height is fixed by an assumed volume for each oxide, which the added thickness mostly repeats.", "note": "This is one small glass. Its step scatters from glass to glass by 0.6 to 1.2 V, depending on the layer, so only the mean of many is a prediction. A state's shares are as the DFT code divides it among the atoms, and another division would give other shares.", "zero_of_the_shifts": "The blank only adds HfO₂ to HfO₂, which should shift nothing, yet its vacuum step lies 0.26 ± 0.05 V from that of the stack with no layer, for an unknown cause. So the zero of these shifts is unsure by about that much, and those from the blank were mostly more negative than the measured ones.", "threshold_shift_of_all_cells_V": {"mean": 0.098, "standard_error": 0.076, "cells": 128, "mean_from_the_stack_with_no_layer": 0.363}, "r2SCAN": {"vacuum_step_hafnia_less_silica_eV": -3.074, "slab_gap_eV": 3.219, "highest_filled_state_shares": {"O": 0.95, "Si": 0.03, "Hf": 0.0, "Al": 0.01, "Sc": 0.02}, "lowest_empty_state_shares": {"O": 0.4, "Si": 0.0, "Hf": 0.6, "Al": 0.0, "Sc": 0.0}, "threshold_shift_V": 2.057, "largest_force_left_eV_per_angstrom": 0.089, "dopants": {"Al": {"effective_coordination_number": 4.35, "oxygen_bond_angstrom": 1.823, "share_of_its_oxygens_on_Si": 0.59, "share_of_its_oxygens_on_Hf": 0.45}, "Sc": {"effective_coordination_number": 4.01, "oxygen_bond_angstrom": 2.05, "share_of_its_oxygens_on_Si": 0.67, "share_of_its_oxygens_on_Hf": 0.11}}, "Si_O_Si_bridges": 36, "oxygens_on_one_Si": 25, "O_O_bonds": 0}, "structure_from_the_learned_potentials": {"cell_angstrom": [10.5, 10.5, 29.0], "elements": "O Si O O O Si Si Si Si O O Si O O O O Si O O O O O O Si O Si O O O O O Si O O O O Si O O Si O O Si O Si Si O O O Si Si Si Si O Si Si O Si O O O Si Si O O O O O O O O O O Hf O O O Hf Hf Hf O O O Hf O O O O Hf Hf Hf Hf O Hf Hf O O O O O Hf Hf O O O Hf Hf Hf O O O O O O O Hf O O O O O O O Hf O O Hf Hf Hf O O Hf O O O O Hf O O O O O O Hf Al O O O O Al O O Al Al O Sc O Al O Sc O Al O O", "tags": "10011101111111000001100011010111011110101011100001010001110100000111000122221112212121111111212211222121222122221112111221121212211122112211221211111111111111111111", "positions_angstrom": [[2.135, 9.207, 12.486], [4.524, 10.298, 6.134], [1.972, 4.996, 6.68], [3.194, 10.363, 10.204], [2.08, 5.784, 10.825], [3.559, 3.594, 12.801], [3.104, 3.962, 7.25], [8.37, 9.1, 14.516], [6.235, 9.098, 11.195], [1.048, 8.978, 10.15], [1.257, 2.691, 16.377], [1.847, 10.024, 11.086], [5.341, 6.434, 15.878], [7.409, 2.36, 10.103], [4.598, 0.019, 7.772], [3.506, 0.895, 5.471], [0.924, 6.164, 7.145], [7.426, 4.479, 6.527], [9.435, 8.549, 8.844], [0.254, 3.494, 11.81], [6.741, 0.153, 11.517], [1.912, 10.171, 7.076], [0.801, 6.593, 8.714], [9.848, 1.529, 6.478], [0.195, 9.433, 17.883], [0.032, 1.961, 12.28], [3.828, 8.836, 5.91], [3.152, 2.29, 13.631], [4.62, 3.964, 6.583], [3.19, 3.496, 11.212], [7.441, 8.031, 11.204], [0.126, 7.764, 9.625], [3.237, 8.404, 8.429], [5.176, 3.836, 12.815], [3.546, 8.008, 14.462], [1.706, 9.941, 14.978], [4.92, 0.489, 15.964], [7.57, 10.186, 7.727], [4.415, 1.86, 18.862], [2.565, 8.672, 6.954], [6.133, 1.513, 16.26], [9.697, 3.078, 6.885], [5.543, 3.205, 18.548], [6.418, 5.993, 13.216], [5.849, 5.083, 11.992], [2.15, 1.126, 6.354], [9.974, 0.565, 7.792], [9.91, 5.659, 6.761], [6.497, 2.114, 7.114], [3.32, 4.89, 10.336], [7.138, 0.727, 6.544], [7.933, 1.11, 11.01], [8.919, 4.444, 7.233], [8.658, 4.427, 8.852], [4.135, 9.626, 9.057], [7.361, 3.933, 9.726], [5.499, 9.115, 9.737], [2.098, 8.716, 14.025], [6.092, 4.233, 8.729], [2.79, 4.891, 13.513], [2.488, 2.455, 7.25], [8.942, 10.105, 8.61], [6.124, 3.7, 7.186], [1.508, 7.546, 6.471], [8.492, 1.073, 5.699], [7.178, 4.739, 11.108], [8.855, 0.187, 10.075], [10.057, 6.965, 10.925], [3.309, 4.565, 8.716], [6.03, 0.002, 5.598], [0.724, 1.404, 5.621], [4.72, 5.581, 10.912], [3.6, 2.786, 21.711], [5.35, 3.903, 21.992], [0.103, 5.313, 21.51], [5.343, 5.274, 23.461], [1.82, 9.343, 19.94], [7.294, 0.278, 19.396], [7.011, 5.755, 19.355], [7.103, 1.32, 23.102], [7.101, 0.063, 21.52], [7.914, 10.174, 17.596], [1.849, 0.024, 23.474], [7.092, 6.36, 14.995], [7.097, 8.037, 21.703], [3.449, 9.038, 18.085], [1.855, 1.2, 19.029], [0.344, 1.859, 13.87], [0.119, 0.212, 19.427], [3.633, 0.026, 19.402], [10.423, 5.504, 19.329], [1.956, 1.41, 14.885], [3.588, 5.314, 21.511], [1.716, 8.015, 18.282], [8.854, 3.902, 21.995], [8.847, 5.276, 23.462], [8.862, 9.403, 19.835], [5.304, 4.155, 19.923], [8.855, 0.024, 23.472], [5.35, 0.024, 23.475], [5.348, 9.154, 22.002], [3.498, 5.44, 19.269], [3.597, 0.062, 21.518], [6.816, 8.417, 14.479], [0.102, 2.787, 21.713], [3.594, 6.565, 23.096], [1.851, 3.904, 21.999], [2.591, 2.66, 17.888], [0.102, 0.064, 21.514], [0.096, 8.038, 21.706], [5.354, 2.467, 23.522], [1.843, 7.717, 23.526], [8.396, 0.088, 15.01], [5.132, 6.692, 19.24], [8.794, 2.502, 16.671], [3.602, 1.317, 23.102], [6.801, 4.323, 17.97], [0.052, 6.905, 17.732], [4.177, 4.009, 17.764], [1.853, 2.466, 23.529], [5.348, 7.714, 23.524], [5.5, 9.781, 19.779], [6.857, 2.165, 18.83], [7.095, 6.567, 23.091], [5.123, 8.741, 12.277], [7.093, 5.313, 21.506], [5.029, 7.733, 17.378], [8.848, 9.155, 21.998], [0.102, 1.316, 23.102], [0.99, 0.861, 11.474], [3.069, 6.592, 17.39], [8.914, 8.223, 17.907], [7.104, 2.788, 21.708], [8.844, 7.717, 23.523], [8.807, 6.752, 19.471], [2.015, 3.98, 19.488], [1.846, 9.155, 21.999], [3.596, 8.038, 21.712], [8.714, 5.249, 15.62], [1.782, 6.572, 19.674], [1.847, 5.275, 23.473], [8.852, 2.467, 23.529], [10.074, 4.145, 17.948], [0.096, 6.569, 23.096], [7.832, 1.049, 16.309], [8.684, 4.22, 19.907], [4.67, 0.065, 14.437], [9.145, 8.91, 13.148], [3.491, 1.228, 16.49], [8.557, 3.077, 18.437], [8.938, 1.636, 12.144], [8.971, 7.905, 15.622], [5.067, 8.935, 13.955], [8.849, 7.537, 12.091], [7.069, 7.332, 17.752], [2.612, 6.027, 15.096], [1.164, 7.392, 14.405], [10.058, 6.439, 14.912], [0.717, 5.156, 15.457], [0.605, 5.368, 12.002], [5.35, 9.546, 16.634], [10.05, 3.904, 16.188], [9.18, 1.541, 19.299], [9.416, 6.261, 13.255]]}, "structure_after_r2SCAN": {"cell_angstrom": [10.5, 10.5, 29.0], "elements": "O Si O O O Si Si Si Si O O Si O O O O Si O O O O O O Si O Si O O O O O Si O O O O Si O O Si O O Si O Si Si O O O Si Si Si Si O Si Si O Si O O O Si Si O O O O O O O O O O Hf O O O Hf Hf Hf O O O Hf O O O O Hf Hf Hf Hf O Hf Hf O O O O O Hf Hf O O O Hf Hf Hf O O O O O O O Hf O O O O O O O Hf O O Hf Hf Hf O O Hf O O O O Hf O O O O O O Hf Al O O O O Al O O Al Al O Sc O Al O Sc O Al O O", "tags": "10011101111111000001100011010111011110101011100001010001110100000111000122221112212121111111212211222121222122221112111221121212211122112211221211111111111111111111", "positions_angstrom": [[2.155, 9.284, 12.522], [4.524, 10.298, 6.134], [1.972, 4.996, 6.68], [3.19, 10.348, 10.206], [2.098, 5.759, 10.858], [3.725, 3.575, 12.802], [3.104, 3.962, 7.25], [8.311, 9.126, 14.369], [6.204, 9.044, 11.152], [1.053, 8.9, 10.218], [1.208, 2.735, 16.248], [1.845, 10.01, 11.076], [5.204, 6.466, 15.747], [7.362, 2.363, 10.141], [4.598, 0.019, 7.772], [3.506, 0.895, 5.471], [0.924, 6.164, 7.145], [7.426, 4.479, 6.527], [9.435, 8.549, 8.844], [0.152, 3.417, 11.552], [6.713, 0.091, 11.521], [1.912, 10.171, 7.076], [0.801, 6.593, 8.714], [9.848, 1.529, 6.478], [0.115, 9.563, 17.679], [-0.018, 1.935, 12.16], [3.828, 8.836, 5.91], [3.235, 2.272, 13.592], [4.62, 3.964, 6.583], [3.25, 3.501, 11.242], [7.372, 7.945, 11.169], [0.114, 7.76, 9.594], [3.237, 8.404, 8.429], [5.351, 3.741, 12.732], [3.554, 8.126, 14.507], [1.679, 10.011, 15.001], [4.916, 0.615, 15.826], [7.57, 10.186, 7.727], [4.364, 2.028, 18.711], [2.565, 8.672, 6.954], [6.126, 1.659, 16.053], [9.697, 3.078, 6.885], [5.486, 3.352, 18.328], [6.5, 5.97, 13.233], [5.931, 5.075, 11.98], [2.15, 1.126, 6.354], [9.974, 0.565, 7.792], [9.91, 5.659, 6.761], [6.497, 2.114, 7.114], [3.352, 4.883, 10.346], [7.138, 0.727, 6.544], [7.88, 1.084, 11.01], [8.919, 4.444, 7.233], [8.658, 4.427, 8.852], [4.135, 9.626, 9.057], [7.361, 3.929, 9.714], [5.505, 9.098, 9.692], [2.085, 8.786, 14.051], [6.092, 4.233, 8.729], [3.143, 4.876, 13.629], [2.488, 2.455, 7.25], [8.942, 10.105, 8.61], [6.124, 3.7, 7.186], [1.508, 7.546, 6.471], [8.492, 1.073, 5.699], [7.258, 4.79, 11.079], [8.818, 0.185, 10.07], [9.938, 6.903, 10.787], [3.309, 4.565, 8.716], [6.03, 0.002, 5.598], [0.724, 1.404, 5.621], [4.757, 5.572, 10.943], [3.536, 2.973, 21.481], [5.286, 4.089, 21.762], [0.039, 5.5, 21.28], [5.279, 5.46, 23.231], [1.752, 9.495, 19.711], [7.224, 0.418, 19.158], [6.956, 5.889, 19.106], [7.038, 1.506, 22.872], [7.036, 0.25, 21.29], [7.897, 10.304, 17.387], [1.784, 0.21, 23.244], [7.056, 6.412, 15.039], [7.033, 8.224, 21.472], [3.366, 9.153, 17.861], [1.798, 1.351, 18.86], [0.367, 1.955, 13.742], [0.051, 0.363, 19.198], [3.579, 0.165, 19.148], [10.367, 5.653, 19.099], [1.937, 1.472, 14.777], [3.524, 5.5, 21.28], [1.636, 8.158, 18.066], [8.789, 4.088, 21.765], [8.782, 5.463, 23.232], [8.791, 9.563, 19.63], [5.269, 4.329, 19.693], [8.791, 0.211, 23.242], [5.286, 0.211, 23.245], [5.283, 9.341, 21.772], [3.441, 5.612, 19.058], [3.533, 0.249, 21.288], [6.752, 8.458, 14.43], [0.038, 2.973, 21.483], [3.529, 6.751, 22.866], [1.786, 4.091, 21.768], [2.536, 2.81, 17.728], [0.037, 0.251, 21.284], [0.032, 8.225, 21.476], [5.29, 2.653, 23.291], [1.778, 7.904, 23.295], [8.349, 0.132, 14.816], [5.088, 6.857, 19.018], [8.783, 2.596, 16.475], [3.537, 1.504, 22.872], [6.741, 4.458, 17.716], [-0.002, 7.016, 17.516], [4.118, 4.15, 17.554], [1.788, 2.653, 23.299], [5.284, 7.901, 23.294], [5.429, 9.918, 19.58], [6.799, 2.318, 18.631], [7.031, 6.754, 22.861], [5.064, 8.676, 12.205], [7.028, 5.499, 21.276], [4.942, 7.866, 17.16], [8.784, 9.341, 21.768], [0.038, 1.502, 22.872], [0.946, 0.824, 11.402], [3.004, 6.702, 17.241], [8.858, 8.346, 17.665], [7.04, 2.974, 21.478], [8.779, 7.903, 23.292], [8.732, 6.909, 19.232], [1.966, 4.151, 19.309], [1.782, 9.341, 21.769], [3.531, 8.224, 21.481], [8.751, 5.324, 15.519], [1.713, 6.737, 19.479], [1.782, 5.461, 23.242], [8.787, 2.654, 23.298], [10.062, 4.226, 17.786], [0.032, 6.755, 22.865], [7.815, 1.159, 16.073], [8.59, 4.386, 19.672], [4.678, 0.112, 14.327], [9.08, 8.868, 13.016], [3.487, 1.326, 16.388], [8.5, 3.202, 18.222], [8.892, 1.568, 12.161], [8.941, 7.963, 15.477], [5.041, 8.982, 13.854], [8.8, 7.464, 12.009], [7.018, 7.395, 17.427], [2.728, 6.084, 15.04], [1.183, 7.466, 14.441], [10.117, 6.457, 14.791], [0.769, 5.168, 15.327], [0.423, 5.305, 11.712], [5.361, 9.736, 16.608], [10.073, 3.96, 16.022], [9.104, 1.686, 19.11], [9.55, 6.234, 13.121]]}, "run_times": ["melt and quench of 2 cells with the learned potential PET-MAD, 64 runs (164 atoms): 2,439 to 7,395 s each on 4 vCPUs (AMD EPYC, Intel Xeon).", "r²SCAN relaxation, 128 runs (164 atoms): 96 to 941 s each on 16 vCPUs (AMD EPYC, Intel Xeon).", "HSE06 single point, 4 runs (164 atoms): 360 to 808 s each on 16 vCPUs (AMD EPYC, Intel Xeon)."]}